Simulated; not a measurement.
{"material": "amorphous C₅₄Si₄₆ at 2.441 g/cm³", "family": "covalent amorphous films", "design": {"base": "Si", "second": "C", "second_percent": 54, "third": null, "third_percent": 0, "fourth": null, "fourth_percent": 0, "packing": 93}, "nominal_atomic_percent": {"C": 54.0, "Si": 46.0}, "method": "One cell of this glass, which learned potentials quenched from the melt and DFT then relaxed. One cell's values scatter about the glass's. Springs hindered gas molecules from forming while it was hot, and where there is Si they also hinder any O from bonding to C or H. The density is an input. So fast a quench leaves far more dangling bonds than a real film has, and the composition may really crystallise or unmix. VASP then calculated the cells in r²SCAN+rVV10 at one k-point, without spin. A cell counts as relaxed if no force is over 0.15 eV/Å. A learned potential proposes how the ions follow a strain or a field, and directions in which it slides are pinned. That can leave one cell's modulus a fifth too high. The moduli are Voigt's averages, an upper bound. Neighbours are counted within 0.4 Å of the sum of their covalent radii but not across four-membered rings, and their means are over the atoms other than hydrogen. The mean bond length averages each kind of bond's median, and leaves out bonds to hydrogen. The formation energy is from the elements' crystals and molecules, whose runs had their own cutoff and k-meshes, with no correction. The electrons' responses are plain r²SCAN's. The spectrum is of independent electrons on a finer mesh, with the empty bands raised by HSE06's shift. The index is at 633 nm, from ε∞ in a finite field, with that spectrum's dispersion. A defect's absorption can pull a cell's index below √ε∞.", "check_against_measurements": {"summary": "Against measurements on deposited films, at their measured densities, this method's mean error, and its root-mean-square error in a change, were: Young's modulus 15% high and 31% (9 cases, and 4 with no value); index 31% high and 76% (10 cases, and 7 with no value); dielectric constant κ 4% low and 23% (13 cases, and 1 with no value). Over amorphous materials of all sorts, they were 1% high and 2% for 50 bond lengths, and 1% high and 13% for 53 coordination numbers. The index did no better than predicting no change. No formation energy or thermal conductivity was compared.", "properties": {"Young's modulus": {"bar": "missed, with an error in a change of 31%, against a bar of 22% and 143% for predicting no change", "least_change_taken_as_resolved": "37%"}, "dielectric constant κ": {"bar": "missed, with an error in a change of 23%, against a bar of 15% and 40% for predicting no change", "least_change_taken_as_resolved": "27%"}, "mean bond length": {"bar": "missed, with an error in a change of 2.7% among films, against a bar of 2% and 22% for predicting no change", "least_change_taken_as_resolved": "4%"}, "mean coordination number": {"bar": "missed, with an error in a change of 13% (15% among films), against a bar of 10% and 69% for predicting no change", "least_change_taken_as_resolved": "17%"}}, "failed": {"refractive index": "an error in a change of 76%, against a bar of 3.5% and 18% for predicting no change"}}, "atoms_in_the_cell": {"C": 54, "Si": 46}, "density_g_per_cm3": 2.441, "youngs_modulus_gpa": 205.002, "mean_coordination": 3.82, "mean_bond_length_angstrom": 1.928, "formation_energy_ev_per_atom": 0.329, "pressure_gpa": -13.694, "bulk_modulus_gpa": 86.274, "shear_modulus_gpa": 92.848, "electronic_dielectric_constant": 7.545, "hse06_gap_between_levels_at_gamma_ev": 0.991, "failures": [], "structure_from_the_learned_potential": {"cubic_cell_side_angstrom": 10.97, "positions_angstrom": {"C": [[3.707, 9.524, 5.654], [6.97, 8.943, 9.515], [7.288, 7.036, 5.162], [8.767, 3.572, 8.893], [2.017, 8.548, 3.928], [4.977, 7.386, 0.553], [8.585, 9.848, 3.905], [4.561, 5.949, 5.757], [7.402, 1.009, 9.789], [1.662, 5.389, 4.413], [10.436, 4.975, 6.838], [4.795, 1.052, 6.852], [1.298, 8.073, 7.243], [9.867, 4.48, 3.035], [1.815, 7.275, 10.28], [4.594, 6.729, 8.785], [10.053, 8.899, 9.181], [7.274, 6.327, 2.272], [3.351, 9.477, 1.251], [4.647, 10.183, 9.752], [5.514, 8.792, 3.364], [2.261, 6.837, 7.293], [0.726, 0.835, 6.761], [9.25, 8.662, 6.307], [8.503, 9.695, 0.847], [10.513, 3.742, 6.252], [6.917, 9.492, 8.04], [6.901, 10.022, 1.28], [1.421, 10.466, 9.967], [2.721, 4.616, 10.272], [5.96, 4.541, 10.602], [0.397, 0.013, 5.552], [7.229, 6.182, 7.808], [4.28, 9.095, 6.856], [2.5, 1.488, 0.501], [6.8, 3.464, 6.578], [10.182, 1.769, 0.37], [5.914, 3.566, 7.949], [9.755, 10.5, 9.035], [8.315, 1.001, 6.582], [0.462, 10.58, 2.256], [3.672, 3.84, 2.129], [10.146, 6.015, 7.539], [9.617, 5.719, 0.44], [0.792, 2.41, 8.946], [10.656, 4.62, 0.228], [10.102, 7.537, 3.13], [5.965, 0.572, 4.421], [2.831, 0.644, 3.605], [0.876, 2.592, 3.053], [8.898, 6.377, 10.415], [2.119, 6.421, 1.882], [2.7, 3.556, 6.802], [4.456, 6.436, 4.22]], "Si": [[8.61, 8.342, 10.321], [0.755, 0.612, 0.595], [8.881, 8.012, 4.583], [8.689, 2.901, 7.0], [1.659, 9.287, 5.701], [0.957, 8.729, 9.476], [5.272, 8.933, 1.584], [0.275, 4.088, 4.156], [6.537, 5.438, 6.151], [3.013, 7.664, 0.773], [6.371, 10.549, 10.501], [3.12, 10.696, 10.753], [6.473, 1.519, 5.905], [5.078, 10.392, 7.883], [9.023, 0.381, 10.706], [0.468, 0.515, 8.587], [4.219, 0.341, 4.995], [10.491, 3.271, 1.815], [3.912, 8.283, 4.223], [7.493, 7.962, 6.899], [5.834, 5.342, 8.819], [3.136, 5.351, 3.126], [10.422, 7.912, 7.492], [2.661, 5.261, 6.083], [1.07, 2.664, 7.074], [1.391, 5.586, 0.297], [4.104, 2.658, 7.682], [9.755, 9.472, 2.424], [0.926, 0.832, 3.787], [6.765, 10.29, 3.362], [1.052, 7.033, 3.372], [10.352, 3.13, 9.96], [5.253, 8.182, 9.83], [8.112, 0.032, 8.186], [6.365, 6.045, 0.782], [6.221, 7.046, 3.634], [4.122, 7.269, 7.091], [9.141, 6.009, 2.318], [9.368, 10.498, 5.583], [4.198, 4.255, 0.428], [8.728, 5.516, 8.711], [7.03, 2.961, 9.487], [2.49, 2.706, 9.797], [2.792, 6.227, 9.08], [2.714, 2.245, 2.294], [2.24, 9.974, 2.688]]}}, "structure_relaxed_by_dft": {"cubic_cell_side_angstrom": 10.97, "positions_angstrom": {"C": [[3.854, 9.496, 5.617], [6.961, 8.933, 9.525], [7.292, 7.022, 5.167], [8.737, 3.569, 8.919], [2.04, 8.55, 3.958], [4.959, 7.352, 0.56], [8.498, 9.834, 3.871], [4.587, 5.94, 5.758], [7.389, 1.017, 9.795], [1.685, 5.404, 4.402], [10.378, 4.969, 6.883], [4.787, 1.058, 6.863], [1.313, 8.111, 7.266], [9.897, 4.48, 3.003], [1.803, 7.255, 10.267], [4.587, 6.72, 8.788], [10.044, 8.909, 9.154], [7.282, 6.337, 2.267], [3.353, 9.456, 1.248], [4.635, 10.157, 9.76], [5.498, 8.799, 3.357], [2.271, 6.842, 7.27], [0.804, 0.82, 6.752], [9.194, 8.718, 6.276], [8.51, 9.698, 0.848], [10.406, 3.69, 6.423], [6.888, 9.494, 8.03], [6.89, 10.021, 1.276], [1.419, 10.439, 9.99], [2.725, 4.609, 10.273], [5.961, 4.543, 10.604], [0.855, 0.064, 5.596], [7.242, 6.179, 7.823], [4.291, 9.088, 6.871], [2.512, 1.474, 0.485], [6.781, 3.474, 6.579], [10.17, 1.765, 0.394], [5.889, 3.57, 7.96], [9.755, 10.525, 9.025], [8.23, 1.011, 6.594], [0.479, 10.58, 2.278], [3.698, 3.842, 2.123], [10.161, 6.078, 7.514], [9.627, 5.722, 0.439], [0.762, 2.393, 8.965], [10.675, 4.604, 0.23], [10.111, 7.555, 3.134], [5.985, 0.606, 4.412], [2.911, 0.635, 3.546], [0.93, 2.589, 3.008], [8.967, 6.396, 10.391], [2.124, 6.435, 1.883], [2.643, 3.552, 6.806], [4.462, 6.413, 4.215]], "Si": [[8.617, 8.34, 10.313], [0.762, 0.609, 0.614], [8.866, 8.004, 4.559], [8.648, 2.931, 7.027], [1.727, 9.265, 5.72], [0.964, 8.707, 9.434], [5.256, 8.906, 1.575], [0.37, 4.125, 3.991], [6.541, 5.425, 6.148], [2.997, 7.657, 0.75], [6.368, 10.536, 10.5], [3.118, 10.681, 10.768], [6.426, 1.557, 5.907], [5.058, 10.418, 7.91], [9.019, 0.381, 10.712], [0.503, 0.491, 8.659], [4.248, 0.343, 4.965], [10.522, 3.256, 1.772], [3.921, 8.244, 4.223], [7.455, 7.948, 6.906], [5.837, 5.35, 8.828], [3.166, 5.35, 3.112], [10.385, 7.966, 7.466], [2.662, 5.251, 6.072], [0.989, 2.744, 7.113], [1.39, 5.584, 0.294], [4.067, 2.655, 7.71], [9.76, 9.469, 2.423], [1.022, 0.854, 3.767], [6.707, 10.315, 3.299], [1.065, 7.044, 3.371], [10.329, 3.122, 9.974], [5.25, 8.157, 9.836], [8.082, 0.047, 8.219], [6.311, 6.009, 0.83], [6.215, 7.062, 3.632], [4.134, 7.246, 7.084], [9.152, 6.021, 2.319], [8.875, 10.459, 5.591], [4.185, 4.281, 0.434], [8.761, 5.509, 8.707], [7.001, 2.968, 9.504], [2.489, 2.669, 9.794], [2.795, 6.211, 9.071], [2.76, 2.239, 2.27], [2.266, 9.959, 2.693]]}}, "run_times": ["melt and quenches on learned NEPs in LAMMPS, and an anneal on PET-MAD-S 1.6, 6 runs (100 atoms): 3,160 to 5,399 s each on 4 vCPUs (AMD EPYC, Intel Xeon).", "r²SCAN+rVV10 relaxation in VASP, 6 runs (100 atoms): 525 to 880 s each on 16 vCPUs (AMD EPYC).", "r²SCAN response to a field in VASP, 3 runs (100 atoms): 2,096 to 2,686 s each on 16 vCPUs (AMD EPYC).", "r²SCAN+rVV10 force constants in VASP, 3 runs (100 atoms): 685 to 815 s each on 16 vCPUs (AMD EPYC).", "r²SCAN+rVV10 elastic constants in VASP, 6 runs (100 atoms): 644 to 1,517 s each on 16 vCPUs (AMD EPYC, Intel Xeon).", "HSE06 levels in VASP, 4 runs (100 atoms): 74 to 810 s each on 16 vCPUs (AMD EPYC, Intel Xeon).", "r²SCAN optical spectrum in VASP, 4 runs (100 atoms): 408 to 867 s each on 16 vCPUs (AMD EPYC).", "r²SCAN response to a field in VASP (again, by damped steps, as the Born charges had missed their sum rule) (100 atoms): 2,747 s on 16 vCPUs (Intel Xeon).", "r²SCAN response to a field in VASP, with no result: 120 s on 16 vCPUs (AMD EPYC)."]}